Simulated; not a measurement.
{"formula": "Cs3Bi2P3S12", "space_group": "P2_1/c", "property": "orbital make-up of the electronic states", "method": {"name": "r²SCAN+rVV10, with Löwdin's projections of the states", "program": "our DFT code", "known_error": "In our tests on 61 crystals, our DFT code and VASP agreed within 0.05 eV on a centre and 1 point on a share nine times in ten, but another choice of orbitals often changes a share by 10 to 60% of itself, and typically moves a centre by 0.1 eV, or by 0.3 for an early metal's d and 0.7 for a metal's p."}, "notes": ["Our DFT code projects the states on free atoms' orbitals, made orthogonal by Löwdin's method, and our own script averages over energy, so counts and shares are approximate.", "A shell's centre is the mean energy of the middle 80% of its filled states, over all its element's atoms, and its marks are the means around their 10% and 90% points. Its count includes its share of the bonds, so a formally empty shell has one too.", "Energies are from the valence-band top, and states are counted down to −17 eV. A shell may have gaps between its marks, so its centre is a mean and needn't be a level. Weight in a distant band can pull a mark far out, and the centre too.", "The shares of the highest filled and the lowest empty state are means over any states that are degenerate with them. Those within 0.3 eV can differ, since a flatter band nearby can outweigh that state.", "The rest of the states lies in shells that aren't named, such as most elements' outer s, or in no orbital, as between the atoms. Most metals' empty p shells aren't projected on, so their neighbours' counts and shares take in part of that weight.", "The empty d shell of Cs isn't projected on, so the other atoms' shares take in part of that weight.", "These states are calculated without spin–orbit coupling, which would split Bi 6p and Cs 5p.", "The remaining notes are on the crystal's structure and ground state.", "Without spin–orbit coupling, the gap in r²SCAN+rVV10 of a compound of Pb, Bi or Po can be far wider than the real one, as it is in PbTe and Bi₂Te₃.", "With spin–orbit coupling a gap in r²SCAN+rVV10 is usually too narrow, so it needn't be nearer the real one than the gap without."], "caution": "The crystal's structure or ground state is in some doubt; see the notes after the results.", "structure": {"cell": {"a": 17.996, "b": 6.786, "c": 18.664, "beta": 97.58}, "sites": [["Cs", "4e", 0.1036, 0.2356, 0.4909], ["Cs", "4e", 0.2349, 0.7155, 0.6325], ["Cs", "4e", 0.376, 0.2505, 0.3103], ["Bi", "4e", 0.07, 0.7006, 0.292], ["Bi", "4e", 0.4018, 0.6861, 0.5083], ["P", "4e", 0.1209, 0.2087, 0.6977], ["P", "4e", 0.2211, 0.7439, 0.9212], ["P", "4e", 0.4625, 0.2561, 0.1075], ["S", "4e", 0.0565, 0.5238, 0.1523], ["S", "4e", 0.0646, 0.0343, 0.1657], ["S", "4e", 0.1101, 0.7384, 0.4398], ["S", "4e", 0.1168, 0.1734, 0.8078], ["S", "4e", 0.2229, 0.2133, 0.6685], ["S", "4e", 0.2181, 0.687, 0.8128], ["S", "4e", 0.2709, 0.0073, 0.9522], ["S", "4e", 0.2779, 0.5285, 0.9791], ["S", "4e", 0.4194, 0.0112, 0.1496], ["S", "4e", 0.4239, -0.0115, 0.6413], ["S", "4e", 0.4217, 0.7487, 0.3684], ["S", "4e", 0.441, 0.2276, 0.9948]], "relaxed_in": "r²SCAN+rVV10", "starting_structure": "a calculated one from the Materials Project"}, "values": {"filled_shells": {"Cs 5p": {"electrons_per_atom": 6.0, "centre_eV": -7.55, "lower_mark_eV": -8.0, "upper_mark_eV": -7.0}, "Bi 6s": {"electrons_per_atom": 2.0, "centre_eV": -9.88, "lower_mark_eV": -13.2, "upper_mark_eV": -3.0}, "Bi 6p": {"electrons_per_atom": 2.1, "centre_eV": null, "lower_mark_eV": null, "upper_mark_eV": -2.0}, "P 3p": {"electrons_per_atom": 2.8, "centre_eV": null, "lower_mark_eV": null, "upper_mark_eV": -4.1}, "S 3p": {"electrons_per_atom": 4.6, "centre_eV": -2.21, "lower_mark_eV": -5.9, "upper_mark_eV": -0.5}}, "shares_within_0.3_eV_of_the_valence_band_top_percent": {"S 3p": 96, "Bi 6s": 1, "Bi 6p": 1, "the rest": 2}, "shares_within_0.3_eV_of_the_conduction_band_bottom_percent": {"Bi 6p": 43, "S 3p": 30, "P 3p": 8, "the rest": 19}, "shares_of_the_highest_filled_state_percent": {"S 3p": 98, "the rest": 2}, "shares_of_the_lowest_empty_state_percent": {"Bi 6p": 54, "S 3p": 26, "P 3p": 7, "the rest": 14}}, "ground_state": {"method": "r²SCAN+rVV10", "program": "our DFT code", "energy_above_hull_meV_per_atom": 0, "magnetic_order": "none"}, "notes_on_the_results": {"notes": ["Part of Bi 6p lies far down, among the s bands, which pull its lower mark down to −11.4 eV, and can pull its centre too, which comes out at −4.05 eV, so neither is given as a value.", "Part of P 3p lies far down, among the s bands, which pull its lower mark down to −13.0 eV, and can pull its centre too, which comes out at −7.62 eV, so neither is given as a value.", "The highest energy at which Cs 5p holds most of the states is −6.87 eV, and the next band begins 1.25 eV above that.", "The remaining notes are on the crystal's structure and ground state.", "The ground state's band edges weren't searched for again with spin–orbit coupling, so its gap with that may be too wide."]}, "run_times": {"this_property": ["Our DFT code, r²SCAN+rVV10 single point with density of states (80 atoms, 36 k-points, 96-point k-mesh for the density of states): 20 min on 16 vCPUs (Intel Xeon)."]}}